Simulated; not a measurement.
{"formula": "Sc3Ir2Ga", "space_group": "P4/mmm", "property": "relaxed structure and formation energy", "method": {"name": "r²SCAN", "program": "our DFT code", "known_error": "On alloys and other crystals with few anions or none in our tests, it missed measured formation enthalpies by 0.05 eV per atom and volumes by 1.5% on average. Its competing phases and elements may have used any of our builds. Put on one zero, their energies agreed within 0.13 meV per atom in nine of ten, but about one magnetic run in fifty ended in another state."}, "notes": ["A learned potential took the relaxation's first steps, and DFT finished it. No distortion of lower symmetry was looked for, except any that an order of spins or orbitals brings, so the crystal may be unstable against one.", "The values with spin–orbit coupling rest on a further run, with no atom moved. All the others leave it out. In our tests on six compounds, our DFT code and VASP differed by 0.01 eV per atom on average in the coupling's effect on the formation energy.", "The hull is built from a list of measured and predicted phases of these elements, in the same method. Most of those were relaxed by a learned potential and then loosely by DFT, which in a few left the potential's cell as it was.", "In our tests the cohesive energies of 22 transition metals missed by 0.4 eV per atom on average, and a compound carries its elements' errors in proportion.", "The states at the Fermi level are averaged over about 0.1 eV.", "A label such as Sc1 counts that element's sites, in the structure's order.", "The formation energy is relative to hcp Sc (ferromagnetic in r²SCAN, unlike the real metal; the moments lower that metal by about 40 meV per Sc atom), fcc Ir and α-Ga.", "Our list of phases has no other structure of this formula, so none was compared."], "values": {"formation_energy_eV_per_atom": -0.969, "energy_above_hull_meV_per_atom": 6, "cohesive_energy_eV_per_atom": 5.83, "band_gap_eV": 0.0, "states_at_fermi_level_per_eV_per_atom": 0.39, "unenhanced_sommerfeld_coefficient_mJ_per_K2_per_mol_of_atoms": 0.92, "density_g_per_cm3": 9.46, "volume_Å3_per_atom": 17.23, "magnetic_order": "none", "formation_energy_with_spin_orbit_eV_per_atom": -0.956, "band_gap_with_spin_orbit_eV": 0.0, "states_at_fermi_level_with_spin_orbit_per_eV_per_atom": 0.37, "dimensions_of_bonding": 3, "is_polar": false, "nearest_neighbours_Å": {"Sc–Ir": 2.77, "Sc–Ga": 2.87}, "neighbours": {"Sc1": "8 Ir at 2.81 Å and 6 Sc (2 at 3.19 and 4 at 3.24 Å)", "Sc2": "4 Ir at 2.77 Å, 4 Ga at 2.87 Å and 6 Sc (1 at 3.19, 4 at 3.24 and 1 at 3.47 Å)", "Ir": "8 Sc (4 at 2.77 and 4 at 2.81 Å), 5 Ir (4 at 3.24 and 1 at 3.27 Å) and 1 Ga at 3.29 Å", "Ga": "8 Sc at 2.87 Å, 4 Ga at 3.24 Å and 2 Ir at 3.29 Å"}, "lowest_mixture_of_other_formulas": [{"formula": "ScIr", "space_group": "Pm-3m", "share_of_atoms": 0.667, "formation_energy_eV_per_atom": -1.122, "structure_is_from": "the Materials Project"}, {"formula": "ScGa", "space_group": "Cmcm", "share_of_atoms": 0.333, "formation_energy_eV_per_atom": -0.683, "structure_is_from": "the Materials Project"}], "energy_above_that_mixture_meV_per_atom": 6}, "structure": {"cell": {"a": 3.24, "c": 9.852}, "sites": [["Sc", "1a", 0, 0, 0], ["Sc", "2g", 0, 0, 0.3241], ["Ir", "2h", 0.5, 0.5, 0.1657], ["Ga", "1d", 0.5, 0.5, 0.5]], "relaxed_in": "r²SCAN", "before_relaxation": {"source": "a calculated one from the Alexandria database", "space_group": "P4/mmm", "cell": {"a": 3.262, "c": 9.927}, "sites": [["Sc", "1a", 0, 0, 0], ["Sc", "2g", 0, 0, 0.3216], ["Ir", "2h", 0.5, 0.5, 0.1658], ["Ga", "1d", 0.5, 0.5, 0.5]]}}, "notes_on_the_results": {"notes": ["The relaxed crystal is itself among the listed phases, one from Alexandria.", "No lower state came from starting with parallel spins."]}, "run_times": {"relaxation_and_ground_state": ["The learned potential PET-MAD, first guess at the structure, which DFT may not use (6 atoms): 12 s on 4 vCPUs (AMD EPYC).", "Our DFT code, r²SCAN single point, 5 runs (6 atoms): from 7 s (100 k-points, spin-polarised) to 14 s (324 k-points, spin-polarised, light settings) on 4 vCPUs (AMD EPYC), summing to 52 s.", "Our DFT code, r²SCAN relaxation (6 atoms, 384 k-points, 6 steps): 15 s on 4 vCPUs (AMD EPYC).", "Our DFT code, r²SCAN relaxation (6 atoms, 864 k-points, 4 steps): 7 s on 16 vCPUs (AMD EPYC).", "Our DFT code, r²SCAN single point with band energies (6 atoms, 432 k-points, bands at 205 k-points): 15 s on 4 vCPUs (AMD EPYC).", "Our DFT code, r²SCAN single point with density of states (6 atoms, 243 k-points, 1,944-point k-mesh for the density of states): 9 s on 4 vCPUs (AMD EPYC).", "Our DFT code, r²SCAN+SOC single point with density of states (6 atoms, 243 k-points, 1,944-point k-mesh for the density of states): 12 s on 16 vCPUs (AMD EPYC).", "Together these used 12 vCPU-minutes."]}}